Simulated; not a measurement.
{"formula": "Ce2CoPaS5", "space_group": "Cmc2_1", "property": "a calculation that gave no result", "of": {"calculation": "relaxation and ground state"}, "method": {"name": "r²SCAN", "program": "dft"}, "structure": {"cell": {"a": 3.791, "b": 16.355, "c": 11.972}, "sites": [["Ce", "4a", 0, 0.1106, 0], ["Ce", "4a", 0, 0.1189, 0.3489], ["Co", "4a", 0, 0.4405, 0.0696], ["Pa", "4a", 0, 0.1754, 0.6726], ["S", "4a", 0, 0.015, 0.6603], ["S", "4a", 0, 0.3073, 0.3378], ["S", "4a", 0, 0.3127, 0.0085], ["S", "4a", 0, 0.3419, 0.6716], ["S", "4a", 0, 0.4976, 0.4042]], "relaxed_in": null, "starting_structure": "a calculated one from the Alexandria database"}, "notes_on_the_results": {"notes": ["The electrons settled in another state when the bands were calculated."]}, "run_times": {"relaxation_and_ground_state": ["The learned potential PET-OMat, first guess at the structure, which DFT may not use (18 atoms): 11 s on 4 vCPUs (AMD EPYC).", "r²SCAN single point (18 atoms, 24 k-points, spin-polarised): 6.6 min on 4 vCPUs (Intel Xeon).", "r²SCAN single point, 77 runs (spin-polarised): from 3.0 min (18 atoms, 120 k-points, light settings) to 2.2 h (36 atoms, 60 k-points, light settings) on 16 vCPUs, summing to 17 h.", "r²SCAN relaxation, with its SCF unconverged, 5 runs (18 atoms, spin-polarised): from 6.5 min (120 k-points) to 14 min (240 k-points) on 16 vCPUs, summing to 45 min.", "r²SCAN relaxation (18 atoms, 120 k-points, spin-polarised, 8 steps): 27 min on 16 vCPUs (Intel Xeon).", "r²SCAN relaxation, 4 runs (18 atoms, spin-polarised): from 12 min (120 k-points, 6 steps) to 30 min (240 k-points, 6 steps) on 32 vCPUs, summing to 91 min.", "r²SCAN single point (18 atoms, 120 k-points, light settings): 69 s on 4 vCPUs (Intel Xeon).", "r²SCAN single point, with its SCF unconverged, 3 runs (18 atoms, spin-polarised, light settings): from 4.6 min to 7.9 min (both of those: 120 k-points) on 16 vCPUs (Intel Xeon), summing to 19 min.", "r²SCAN single point with band energies, 4 runs (18 atoms, 240 k-points, bands at 180 k-points, spin-polarised): 8.1 to 49 min each on 16 vCPUs, summing to 98 min.", "r²SCAN single point with band energies (18 atoms, 240 k-points, bands at 180 k-points, spin-polarised): 12 min on 32 vCPUs (AMD EPYC).", "r²SCAN single point with band energies, with its SCF unconverged (18 atoms, 240 k-points, bands at 180 k-points, spin-polarised): 5.7 min on 16 vCPUs (AMD EPYC).", "Together these used 375 vCPU-hours."]}}